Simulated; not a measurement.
{"formula": "Rb5InI6", "space_group": "C2/m", "property": "refractive index and optical absorption", "method": {"name": "r²SCAN+rVV10 by independent particles, moved to HSE06's gap, without excitons, local fields, phonons or spin–orbit coupling", "program": "dft", "known_error": "In our tests on 54 crystals with direct gaps over 1.2 eV, it missed the refractive index measured below the gap by 3% on average, while Abbe numbers were about a quarter too high, and absorption near the edge was often only half the measured."}, "notes": ["If p, d or f levels of I form a band edge, spin–orbit coupling mixes them, which can shrink the spread between polarisations.", "The onsets rest on HSE06's gap, which is too narrow in such halides, and leave out excitons, which lower a real edge and so take back part of that error. In our tests on five, that gap lay from 1.5 eV under the measured edge of absorption to 0.3 above it.", "Coordinates of k are in the reciprocal axes of the conventional cell.", "The remaining notes are on the crystal's structure and ground state.", "The gap of a halide in r²SCAN+rVV10 is typically 25 to 35% too narrow, by our tests."], "caution": "Some of these results are doubtful; see the notes after them.", "values": {"refractive_index_at_long_wavelengths": 1.82, "electronic_permittivity": 3.31, "refractive_index_at_589_nm": 1.88, "birefringence_at_long_wavelengths": 0.001, "birefringence_at_589_nm": 0.001, "abbe_number": 18, "onset_of_direct_absorption_at_1_per_μm_eV": 4.14, "onset_above_band_gap_eV": 0.02, "onset_of_direct_absorption_at_10_per_μm_eV": 4.28, "direct_absorption_at_589_nm_per_μm": 0, "efficiency_of_an_ideal_solar_cell_0.5_μm_thick_by_direct_absorption_percent": 0.0}, "structure": {"cell": {"a": 8.863, "b": 15.356, "c": 8.867, "beta": 109.48}, "sites": [["Rb", "2a", 0, 0, 0], ["Rb", "4g", 0, 0.3315, 0], ["Rb", "4h", 0, 0.1661, 0.5], ["In", "2d", 0, 0.5, 0.5], ["I", "4i", 0.2572, 0, 0.746], ["I", "8j", 0.2441, 0.3373, 0.7447]], "relaxed_in": "r²SCAN+rVV10", "starting_structure": "a calculated one from the Alexandria database"}, "ground_state": {"method": "r²SCAN+rVV10", "program": "dft", "energy_above_hull_meV_per_atom": 15, "magnetic_order": "none"}, "notes_on_the_results": {"notes": ["Every transition is moved up by 0.43 eV, which makes the least direct gap 4.12 eV, as in HSE06. That is also its band gap.", "The transition across r²SCAN+rVV10's least direct gap, at the zone-boundary point k = (0, 0, 0.5), is allowed: its Kane energy 2|p|²/m is 1.43 eV, as a mean over polarisations.", "Some polarisation reaches 1 per μm at 4.12 eV, and at 4.26 eV all of them do, a spread of 0.15 eV. The first polarisation lies perpendicular to the ab plane and the last along b, 90° apart.", "Up to 11 eV, the mean ε₂, smoothed by 0.1 eV, has peaks of 3.8 at 4.5 eV, 6.7 at 5.7 eV, 3.9 at 7.7 eV and 3.7 at 8.9 eV.", "Spin–orbit coupling, which is left out, narrows the least direct gap by 0.10 eV, and may move the onsets by as much."]}, "run_times": {"this_property": ["HSE06 single point with band energies (12 atoms, 12 k-points, bands at 7 k-points): 41 s on 16 vCPUs (Intel Xeon).", "r²SCAN+rVV10 single point with independent-particle optics (12 atoms, 36 k-points, 173 bands, k·p interpolation between the k-points): 2.4 min on 4 vCPUs (Intel Xeon).", "r²SCAN+rVV10 single point with independent-particle optics (12 atoms, 36 k-points, 1 k-point for the optics, 41 empty bands): 68 s on 4 vCPUs (Intel Xeon).", "Together these used 25 vCPU-minutes."]}}